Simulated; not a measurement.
{"formula": "Sb2F7", "space_group": "P2_1/m", "property": "electronic permittivity and Born charges", "method": {"name": "HSE06 perturbation theory, with the ions held, on the structure from r²SCAN+rVV10", "program": "dft", "known_error": "In our tests of HSE06 on 19 crystals without moments, the electronic permittivity was typically 2% from the measured one, and at worst 35% too low."}, "notes": ["Those differ slightly, which adds to the error of any difference between the runs, and can by itself fail a check.", "The indices and the reflectance, at normal incidence, hold well below the gap and above the vibrations, and the polarisability is by Clausius and Mossotti's relation. A single permittivity is a mean over directions, and the single index and the reflectance follow from the mean electronic permittivity. The principal indices are listed lowest first, and the birefringence is their spread.", "Tensors have x along a and y in the plane of a and b, and a Born tensor is that of the atom at its site's listed position, with a row for each direction of the field. An element's sites are numbered in the structure's order.", "The structure's stability wasn't tested in HSE06.", "The values leave out spin–orbit coupling.", "The remaining notes are on the crystal's structure and ground state.", "The gap of a halide in r²SCAN+rVV10 is typically 25 to 35% too narrow, by our tests."], "caution": "Some of these results are doubtful; see the notes after them.", "structure": {"cell": {"a": 4.664, "b": 10.726, "c": 10.687, "beta": 95.44}, "sites": [["Sb", "2e", 0.0788, 0.25, 0.4776], ["Sb", "2e", 0.6478, 0.25, 0.0795], ["Sb", "4f", 0.3055, 0.5608, 0.2274], ["F", "2e", 0.3424, 0.25, 0.624], ["F", "2e", 0.3667, 0.25, 0.935], ["F", "2e", 0.8087, 0.25, 0.3344], ["F", "2e", 0.8511, 0.25, 0.7868], ["F", "4f", 0.0905, 0.0091, 0.7829], ["F", "4f", 0.1367, 0.6246, 0.4476], ["F", "4f", 0.2434, 0.5803, 0.0414], ["F", "4f", 0.2955, 0.1241, 0.4062], ["F", "4f", 0.367, 0.129, 0.1512]], "relaxed_in": "r²SCAN+rVV10", "starting_structure": "a calculated one from the Materials Project"}, "values": {"electronic_permittivity": 2.58, "refractive_index": 1.61, "principal_refractive_indices": [1.539, 1.628, 1.648], "birefringence": 0.109, "reflectance_below_the_gap": 0.054, "electronic_polarisability_Å3_per_formula_unit": 10.9, "electronic_permittivity_tensor": [[2.43, 0, -0.12], [0, 2.72, 0], [-0.12, 0, 2.58]], "born_charges_e": [{"site": "Sb1", "mean": 4.52, "tensor": [[4.38, 0, -0.04], [0, 4.23, 0], [-0.27, 0, 4.94]]}, {"site": "Sb2", "mean": 3.96, "tensor": [[3.39, 0, -0.36], [0, 4.54, 0], [-0.68, 0, 3.96]]}, {"site": "Sb3", "mean": 4.06, "tensor": [[3.45, -0.24, -0.38], [-0.35, 4.87, 0.06], [-0.17, 0.32, 3.87]]}, {"site": "F1", "mean": -1.05, "tensor": [[-1.02, 0, -0.49], [0, -0.81, 0], [-0.44, 0, -1.32]]}, {"site": "F2", "mean": -0.99, "tensor": [[-0.99, 0, -0.27], [0, -0.7, 0], [-0.39, 0, -1.29]]}, {"site": "F3", "mean": -1.04, "tensor": [[-0.84, 0, -0.33], [0, -0.63, 0], [-0.42, 0, -1.66]]}, {"site": "F4", "mean": -1.47, "tensor": [[-0.66, 0, -0.06], [0, -3.14, 0], [0, 0, -0.59]]}, {"site": "F5", "mean": -1.15, "tensor": [[-2.14, 0.33, -0.16], [0.38, -0.76, 0.1], [0.04, 0.05, -0.55]]}, {"site": "F6", "mean": -1.07, "tensor": [[-0.96, 0.34, 0.4], [0.29, -0.94, -0.31], [0.46, -0.43, -1.29]]}, {"site": "F7", "mean": -1.25, "tensor": [[-0.46, -0.23, 0.31], [-0.09, -1.17, 0.85], [-0.02, 0.67, -2.12]]}, {"site": "F8", "mean": -1.05, "tensor": [[-0.84, 0.29, 0.2], [0.33, -1.26, -0.45], [0.26, -0.47, -1.05]]}, {"site": "F9", "mean": -1.51, "tensor": [[-1.18, -0.8, 0.41], [-1.03, -2.48, 0.95], [0.53, 0.82, -0.88]]}]}, "ground_state": {"method": "r²SCAN+rVV10", "program": "dft", "energy_above_hull_meV_per_atom": 0, "magnetic_order": "none"}, "notes_on_the_results": {"notes": ["The field's k-mesh was a little too coarse. So HSE06's response is corrected by two thirds of the change that r²SCAN shows from that mesh to a converged one, since HSE06's electronic permittivity changed by about that share in our tests. Uncorrected, the mean electronic permittivity is 2.57."]}, "run_times": {"this_property": ["HSE06 single point (36 atoms, 6 k-points): 30 s on 16 vCPUs (AMD EPYC).", "HSE06 DFPT permittivity and Born charges with their ground state (36 atoms, 6 k-points): 19 min on 16 vCPUs (AMD EPYC).", "r²SCAN DFPT permittivity and Born charges with their ground state (36 atoms, 6 k-points): 2.1 min on 16 vCPUs (AMD EPYC).", "r²SCAN DFPT permittivity and Born charges with their ground state (36 atoms, 20 k-points, further k-points of its own for the field's response): 22 s on 16 vCPUs (AMD EPYC).", "Together these used 5.8 vCPU-hours."]}}